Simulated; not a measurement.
{"formula": "Ba2InV3O11", "space_group": "P2_1/c", "property": "electric field gradients and quadrupole couplings", "method": {"name": "r²SCAN", "program": "dft", "known_error": "In our tests on 74 crystals, 83 quadrupole couplings of various elements lay typically 10% from the measured ones, and within 25% four times in five, though small ones can be far off."}, "notes": ["The gradients are for atoms at rest. Vzz is the tensor's principal value of largest size. A coupling is the size of eQVzz/h, for the isotope's tabulated quadrupole moment Q (Stone, IAEA, INDC(NDS)-0833, 2021). A site's number counts its element's sites in the structure's order.", "Spin–orbit coupling is left out, which can move the gradients at and beside In. In our tests it moved some heavy elements' by next to nothing, and Bi's in Bi₂Se₃ by over half.", "The remaining notes are on the crystal's structure and ground state.", "In our tests on thirteen oxides of pentavalent V, the gap in r²SCAN was from 13% narrower than the measured one to 30% wider, and more often wider."], "caution": "Some of these results are doubtful; see the notes after them.", "structure": {"cell": {"a": 12.111, "b": 7.576, "c": 11.341, "beta": 103.51}, "sites": [["Ba", "4e", 0.0572, 0.2476, 0.3897], ["Ba", "4e", 0.2771, 0.7186, 0.9438], ["In", "4e", 0.4986, 0.5004, 0.7432], ["V", "4e", 0.1869, 0.0192, 0.1713], ["V", "4e", 0.1894, 0.0181, 0.6736], ["V", "4e", 0.4081, 0.2306, 0.9772], ["O", "4e", 0.1132, 0.561, 0.7667], ["O", "4e", 0.1164, 0.5639, 0.0419], ["O", "4e", 0.1263, 0.5571, 0.5344], ["O", "4e", 0.1296, 0.5595, 0.2803], ["O", "4e", 0.1625, 0.2493, 0.666], ["O", "4e", 0.2914, 0.1444, 0.448], ["O", "4e", 0.3257, 0.5462, 0.7168], ["O", "4e", 0.3285, 0.5452, 0.1981], ["O", "4e", 0.3714, 0.0216, 0.9705], ["O", "4e", 0.4889, 0.236, 0.366], ["O", "4e", 0.4907, 0.2326, 0.6271]], "relaxed_in": "r²SCAN", "starting_structure": "a calculated one from the Materials Project"}, "values": {"sites": {"Ba1": {"Vzz_1e21_V_per_m2": 5.71, "asymmetry": 0.76, "isotope": "137Ba", "quadrupole_coupling_size_MHz": 32.6, "highest_NQR_line_MHz": 17.8}, "Ba2": {"Vzz_1e21_V_per_m2": -14.9, "asymmetry": 0.44, "isotope": "137Ba", "quadrupole_coupling_size_MHz": 84.9, "highest_NQR_line_MHz": 43.8}, "In": {"Vzz_1e21_V_per_m2": -15.3, "asymmetry": 0.8, "Vzz_axis": "towards a neighbouring O", "isotope": "115In", "quadrupole_coupling_size_MHz": 286, "highest_NQR_line_MHz": 45.0}, "V1": {"Vzz_1e21_V_per_m2": 3.11, "asymmetry": 0.57, "isotope": "51V", "quadrupole_coupling_size_MHz": 3.91, "highest_NQR_line_MHz": 0.809}, "V2": {"Vzz_1e21_V_per_m2": 3.09, "asymmetry": 0.57, "isotope": "51V", "quadrupole_coupling_size_MHz": 3.89, "highest_NQR_line_MHz": 0.805}, "V3": {"Vzz_1e21_V_per_m2": -1.7, "asymmetry": 0.59, "isotope": "51V", "quadrupole_coupling_size_MHz": 2.14, "highest_NQR_line_MHz": 0.441}, "O1": {"Vzz_1e21_V_per_m2": -2.2, "asymmetry": 0.79, "isotope": "17O", "quadrupole_coupling_size_MHz": 1.36, "highest_NQR_line_MHz": 0.372}, "O2": {"Vzz_1e21_V_per_m2": -2.21, "asymmetry": 0.81, "isotope": "17O", "quadrupole_coupling_size_MHz": 1.37, "highest_NQR_line_MHz": 0.373}, "O3": {"Vzz_1e21_V_per_m2": 1.78, "asymmetry": 0.85, "isotope": "17O", "quadrupole_coupling_size_MHz": 1.1, "highest_NQR_line_MHz": 0.299}, "O4": {"Vzz_1e21_V_per_m2": 1.82, "asymmetry": 0.84, "isotope": "17O", "quadrupole_coupling_size_MHz": 1.13, "highest_NQR_line_MHz": 0.306}, "O5": {"Vzz_1e21_V_per_m2": 3.76, "asymmetry": 0.21, "isotope": "17O", "quadrupole_coupling_size_MHz": 2.33, "highest_NQR_line_MHz": 0.693}, "O6": {"Vzz_1e21_V_per_m2": -1.45, "asymmetry": 0.08, "isotope": "17O", "quadrupole_coupling_size_MHz": 0.9, "highest_NQR_line_MHz": 0.27}, "O7": {"Vzz_1e21_V_per_m2": 6.22, "asymmetry": 0.34, "isotope": "17O", "quadrupole_coupling_size_MHz": 3.85, "highest_NQR_line_MHz": 1.13}, "O8": {"Vzz_1e21_V_per_m2": 6.17, "asymmetry": 0.33, "isotope": "17O", "quadrupole_coupling_size_MHz": 3.82, "highest_NQR_line_MHz": 1.12}, "O9": {"Vzz_1e21_V_per_m2": -2.14, "asymmetry": 0.06, "isotope": "17O", "quadrupole_coupling_size_MHz": 1.33, "highest_NQR_line_MHz": 0.398}, "O10": {"Vzz_1e21_V_per_m2": -3.79, "asymmetry": 0.6, "isotope": "17O", "quadrupole_coupling_size_MHz": 2.34, "highest_NQR_line_MHz": 0.663}, "O11": {"Vzz_1e21_V_per_m2": -3.6, "asymmetry": 0.64, "isotope": "17O", "quadrupole_coupling_size_MHz": 2.23, "highest_NQR_line_MHz": 0.625}}}, "ground_state": {"method": "r²SCAN", "program": "dft", "energy_above_hull_meV_per_atom": 16, "magnetic_order": "none"}, "notes_on_the_results": {"notes": ["By Löwdin's projections, In's p orbital along the axis of Vzz holds 0.40 electrons, and the two across it 0.36 each on average. These counts move charge from anions to cations, so they compare only between sites with like neighbours, and to about 0.03 electron. In our tests an imbalance of under 0.2 electron followed the gradient poorly.", "Where the asymmetry is near 1, Vzz's sign and axis say little.", "The remaining notes are on the crystal's structure and ground state.", "Started from a learned potential's guess instead, DFT relaxes the crystal into another form, with space group P2_1/c and 14.76 Å³ per atom, which is 17 meV per atom lower, and which the energy above the hull doesn't count."]}, "run_times": {"this_property": ["r²SCAN single point with electric field gradients (68 atoms, 36 k-points): 33 s on 16 vCPUs (AMD EPYC).", "r²SCAN single point (68 atoms, 36 k-points): 72 s on 16 vCPUs (AMD EPYC).", "Together these used 28 vCPU-minutes."]}}